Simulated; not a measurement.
{"formula": "Sr2ScOsO6", "space_group": "P2_1/c", "property": "magnetic ordering temperature, exchange couplings and magnons", "method": {"name": "r²SCAN linear response, with a classical Monte Carlo", "program": "The DFT code and UppASD 6.0.2", "known_error": "On insulators it came within a fifth of the measured ordering temperature for 10 of 16 in our first test, but within a quarter for only 3 of 11 in a second, where it gave 0.5 to 5 times the measured one."}, "notes": ["The spins are turned slightly, with all the electrons free to relax, and the energy is mapped on E = −Σ J e·e over pairs of unit vectors, so a positive J favours parallel spins.", "The response is on a k-mesh of 108 points, with 212 empty bands and a smearing of 0.05 eV.", "The model leaves out anisotropy, which can hold a collinear order against a small gain.", "The Curie–Weiss temperature is much rougher than an ordering temperature, and can have the wrong sign where couplings compete.", "A coupling's neighbours are the number of such pairs that an atom of its first site has, on average.", "With the same couplings, quantum spins S would have mean-field and Curie–Weiss temperatures (S + 1)/S times as large as these classical ones.", "An element's sites are numbered as they come in the structure.", "The values leave out spin–orbit coupling.", "The remaining notes are on the crystal's structure and ground state.", "The magnetic orders were compared without spin–orbit coupling, which is strong on Os, and can change which is lowest.", "r²SCAN can choose the wrong magnetic order, or give one to a crystal that really has none."], "caution": "Some of these results are doubtful; see the notes after them.", "values": {"neel_temperature_K": null, "mean_field_temperature_K": null, "curie_weiss_temperature_K": -448, "model_keeps_the_order": false, "magnon_bandwidth_meV": null, "mean_spins_with_what_they_induce_μB": {"Os": 2.83}, "chief_couplings": [{"pair": "Os–Os", "distance_Å": 5.65, "neighbours": 4, "spins": "parallel", "J_meV": -16.2}, {"pair": "Os–Os", "distance_Å": 5.65, "neighbours": 8, "spins": "opposed", "J_meV": -7.6}, {"pair": "Os–Os", "distance_Å": 7.98, "neighbours": 2, "spins": "parallel", "J_meV": 1.1}, {"pair": "Os–Os", "distance_Å": 8.0, "neighbours": 4, "spins": "parallel", "J_meV": 2.2}]}, "structure": {"cell": {"a": 5.665, "b": 5.646, "c": 9.781, "beta": 125.31}, "sites": [["Sr", "4e", 0.253, 0.0157, 0.7504], ["Sc", "2a", 0, 0, 0], ["Os", "2d", 0.5, 0, 0.5], ["O", "4e", 0.2079, 0.0055, 0.2575], ["O", "4e", 0.2611, 0.7202, 0.0258], ["O", "4e", 0.3064, 0.2343, 0.0258]], "relaxed_in": "r²SCAN", "starting_structure": "a calculated one from the Open Quantum Materials Database"}, "ground_state": {"method": "r²SCAN", "program": "dft", "energy_above_hull_meV_per_atom": 0, "magnetic_order": "antiferromagnetic"}, "notes_on_the_results": {"notes": ["These values belong to the calculated collinear order, which may well not be the real one, and another order would have others. With no atom moved, an order that alternates from cell to cell lies 3 meV per Os lower than the order that the search found.", "In this calculation it is an insulator. The moments on O2 (0.11 μB) and O3 (0.11 μB) count as induced, and not as spins.", "All of one atom's couplings add up to: Os +8.94 meV. In such a sum each counts as positive where it favours this order. The model fades them out between 7 and 14 Å, and each sum is of the faded ones, though the chief couplings are given whole. In the model, parallel spins lie 62 meV per spin above this order, with the structure held.", "Cooled in UppASD, the model ends in another collinear order, 34 meV per spin below this order. That gain is 88.4% of the cooled state's energy. In that state the Os–Os pairs at 5.65 Å that are parallel in this order have a mean cosine of −1.00, and the Os–Os pairs at 5.65 Å that are opposed in this order have a mean cosine of 0.00.", "In a classical Monte Carlo (UppASD) the cooled state orders at 178 K, against 297 K in mean field. Since that state isn't the collinear order that was calculated, neither of its temperatures is given as a value. Couplings from small turns may not hold so far from the calculated order, so they suggest only that turning some spins would lower it.", "The remaining notes are on the crystal's structure and ground state.", "Without a U, the gap in r²SCAN of a compound with moments on an open d shell can be several times too narrow."]}, "run_times": {"this_property": ["r²SCAN single point (20 atoms, 75 k-points, spin-polarised, light settings): 11 s on 16 vCPUs (Intel Xeon).", "r²SCAN single point with exchange couplings (20 atoms, 108 k-points, spin-polarised): 8.4 min on 16 vCPUs (Intel Xeon).", "UppASD, classical Heisenberg Monte Carlo temperature scan with the model's ground state (2 spins and 86 couplings per cell, supercells of some thousands of spins): 40 s on 16 vCPUs (AMD EPYC).", "Together these used 2.5 vCPU-hours."]}}